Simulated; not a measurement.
{"material": "amorphous Zn₃₆Mg₂₇Sn₂₂In₁₅ oxide", "nominal_atomic_percent": {"In": 6.54, "Mg": 11.76, "O": 56.43, "Sn": 9.59, "Zn": 15.69}, "how_its_cells_were_made": "The learned potential PET-MAD-S 1.6 cooled 6 melts of about 101 atoms (starting temperature 3100 to 3700 K) at 68 to 220 K/ps, with its pressure corrected to DFT's, to 45% of their starting temperature, and then to 300 K in a few ps. VASP, in r²SCAN+rVV10 without spin, then relaxed each glass's atoms and volume at 0 K. Springs kept the hot anions from pairing. So fast a quench leaves more disorder than a real glass has, and the composition may really crystallise or unmix.", "cell": "Number 5 of 6. One cell's values scatter about the glass's.", "atoms_in_the_cell": {"In": 6, "Mg": 12, "O": 57, "Sn": 10, "Zn": 16}, "structure": {"method": "A learned potential's quench, last relaxed in r²SCAN+rVV10 by our DFT code.", "cubic_cell_side_angstrom": 10.729, "positions_angstrom": {"In": [[9.26, 9.33, 8.97], [2.85, 4.19, 5.93], [2.94, 2.45, 3.27], [8.86, 9.55, 3.55], [0.62, 1.3, 5.12], [9.34, 7.05, 0.99]], "Mg": [[4.17, 5.41, 3.46], [2.21, 9.86, 2.86], [3.95, 8.08, 1.32], [3.6, 8.01, 4.85], [3.84, 2.56, 8.42], [10.55, 4.17, 5.67], [1.24, 8.98, 6.13], [3.72, 8.69, 8.24], [6.25, 0.25, 8.92], [6.22, 3.6, 9.22], [6.59, 9.62, 6.26], [6.83, 1.41, 1.06]], "O": [[7.97, 10.69, 5.06], [2.72, 4.41, 2.4], [7.88, 3.68, 8.01], [5.28, 0.36, 5.38], [1.74, 5.29, 9.52], [10.47, 5.94, 2.66], [9.03, 5.28, 5.47], [10.03, 0.79, 3.53], [7.65, 6.47, 2.14], [1.18, 3.31, 4.45], [4.56, 7.27, 2.99], [0.45, 10.73, 6.75], [4.39, 4.2, 7.3], [9.57, 4.9, 0.13], [7.01, 6.42, 7.17], [10.05, 8.74, 2.12], [7.03, 2.93, 5.32], [7.81, 8.37, 10.18], [4.29, 3.22, 4.62], [6.72, 5.56, 9.75], [8.21, 0.48, 8.62], [1.14, 4.82, 6.89], [10.7, 2.44, 8.77], [6.28, 5.5, 4.53], [5.74, 9.25, 8.17], [2.35, 0.66, 4.15], [8.37, 7.71, 4.52], [5.44, 7.54, 0.21], [3.12, 9.26, 6.47], [3.37, 9.34, 10.21], [8.34, 8.83, 7.22], [0.33, 10.33, 9.51], [5.74, 0.15, 0.08], [0.13, 7.48, 6.42], [6.86, 9.25, 2.69], [1.75, 8.58, 4.22], [4.48, 6.87, 8.21], [4.35, 3.82, 9.89], [9.64, 2.36, 5.94], [6.63, 1.59, 2.98], [1.6, 10.64, 1.16], [7.24, 3.07, 0.13], [5.58, 8.19, 5.31], [2.83, 1.3, 9.57], [8.72, 3.5, 3.07], [3.95, 1.97, 1.54], [1.84, 8.02, 8.6], [2.01, 7.89, 1.43], [4.1, 9.96, 2.22], [5.39, 4.56, 2.09], [9.56, 6.16, 8.15], [8.86, 1.16, 1.06], [0.33, 2.94, 1.17], [10.43, 7.8, 10.13], [2.51, 1.85, 6.92], [5.63, 1.87, 8.11], [3.47, 6.07, 5.23]], "Sn": [[8.96, 2.07, 7.82], [6.31, 7.42, 8.98], [3.65, 0.33, 0.49], [1.29, 0.94, 8.34], [0.8, 6.4, 8.09], [6.46, 7.4, 3.69], [8.99, 3.18, 1.09], [1.39, 8.83, 10.5], [8.88, 7.1, 6.42], [8.27, 1.77, 4.23]], "Zn": [[3.45, 0.3, 5.87], [5.46, 2.17, 6.16], [8.72, 5.5, 3.56], [0.67, 3.94, 10.25], [7.3, 4.63, 6.2], [3.65, 5.32, 8.91], [5.54, 10.68, 3.47], [3.96, 3.87, 0.95], [0.82, 4.37, 2.54], [6.52, 9.12, 0.77], [10.66, 0.75, 1.44], [8.51, 5.1, 9.25], [6.09, 3.56, 3.58], [0.78, 7.52, 2.99], [5.13, 6.27, 6.34], [6.23, 5.77, 0.89]]}}, "density": {"method": "The volume that VASP's r²SCAN+rVV10 gave after the learned potential's quench.", "known_error": "It was 4% from the measured density (root mean square) in 45 oxide glasses and dense films.", "g_per_cm3": 5.55}, "thermal_conductivity": {"method": "Calculated by the harmonic theory of Allen and Feldman, in r²SCAN+rVV10 without spin, by our plane-wave PAW DFT code. That relaxed the cell's atoms again at its volume, to 0.003 eV/Å, and found its force constants by perturbation theory, at 500 eV and Γ. They were interpolated to 4×4×4 wavevectors, with the long-ranged forces of the Born charges. A mode's diffusivity sums its couplings to the others by the heat flux, and we gave that sum's delta function a Gaussian's standard deviation of 1.1 meV, which is four spacings of the lower half of the modes. The modes have Bose–Einstein statistics, and the structure is frozen at every temperature. Anharmonicity, the long free paths of sound waves, any electrons' heat and a film's interfaces are left out.", "known_error": "It usually reads low, and it failed its check on films. For about 55 bulk oxide glasses at room temperature, it gave a median 0.8 of the measured value, and 0.65 to 1.1 for eight in ten. About a quarter of those were measured as diffusivities, which we multiplied by our own heat capacities. For 19 oxide and nitride films the median was 0.8 too, but that range was 0.5 to 1.6, and it predicted the changes between one laboratory's films no better than assuming none. In–Zn and In–Ga–Zn oxides read 0.45 to 0.75, and no oxide of Hf or Zr could be checked. Other temperatures are nearly unchecked, and the cold values can be much lower still, as Si₃N₄'s was at 100 K.", "cautions": ["Some of these results are doubtful; see the notes after them."], "at_300_k_w_per_m_k": 0.817, "along_x_y_and_z_at_300_k_w_per_m_k": [0.811, 0.833, 0.806], "by_temperature_w_per_m_k": {"100 K": 0.434, "150 K": 0.587, "200 K": 0.693, "250 K": 0.766, "300 K": 0.817, "400 K": 0.878, "500 K": 0.911, "600 K": 0.93}, "notes_on_the_results": {"cautions": ["In this cell, the Bragg reflections are near or over our limit for a glass, so there may be some crystalline order."]}}, "dielectric_response": {"method": "Perturbation theory in r²SCAN+rVV10 by our DFT code, on a shifted 2×2×2 mesh, with the ions' part from the harmonic modes at Γ. One soft mode can dominate that part in a cell.", "known_error": "These weren't themselves checked against measurements. In 356 oxide cells both constants were a median 2% above those of a method in VASP, whose static constant erred by about 25% against measured oxides. That one was 1.6 to 1.8 times too high for five of nine films with much La or Zr, and only 0.4 to 0.6 of the four highest measured constants, those of Nb₂O₅, SrTa₂O₆, LaLuO₃ and a bismuth borate.", "electronic_dielectric_constant": 3.98, "static_dielectric_constant": 13.2, "mean_born_charges_e": {"In": 3.11, "Mg": 2.04, "O": -2.02, "Sn": 3.81, "Zn": 2.11}}, "notes_on_the_results": {"remarks": ["1 of the 6 melts showed Bragg peaks at first, and ended amorphous only when cooled again, faster."]}, "run_times": ["r²SCAN+rVV10 relaxation, perturbation theory with a field and Allen–Feldman sums in our DFT code (101 atoms): 600 s on 16 vCPUs (AMD EPYC)."]}